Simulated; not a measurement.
{"formula": "Gd2W2O9", "space_group": "P2_1/c", "property": "Bader charges", "method": {"name": "r²SCAN, with Bader's analysis of the density", "program": "our DFT code", "known_error": "In our tests on over 100 crystals, our DFT code's and VASP's mean charges of an element differed by 0.01 e in the median, and by about 0.3 e at most, in perchlorates, where our DFT code's match a calculation with all the electrons."}, "notes": ["Sites are numbered by element in the order of the structure's list, and are given only where an element's atoms differ by 0.05 e or more.", "A Bader charge is not an oxidation state: in a salt it's usually smaller, and in an alloy it also counts how the atoms share the space.", "Our own script averages the atoms' charges, and gives any maximum of the density on a bond between two like atoms of a non-metal or metalloid to those atoms.", "The values leave out spin–orbit coupling.", "The remaining notes are on the crystal's structure and ground state.", "In a wide-gap oxide of Ti, V, Nb, Ta, Mo or W, the gap in r²SCAN is typically 0 to 15% below the measured edge of absorption, by our tests.", "r²SCAN can choose the wrong magnetic order, or give one to a crystal that really has none."], "caution": "The crystal's structure or ground state is in some doubt; see the notes after the results.", "structure": {"cell": {"a": 7.579, "b": 9.726, "c": 9.19, "beta": 107.8}, "sites": [["Gd", "4e", 0.2107, 0.0474, 0.43], ["Gd", "4e", 0.2723, 0.0574, 0.8429], ["W", "4e", 0.0765, 0.7231, 0.4633], ["W", "4e", 0.4336, 0.7551, 0.7657], ["O", "4e", 0.0037, 0.0933, 0.1806], ["O", "4e", 0.0538, 0.1047, 0.6075], ["O", "4e", 0.0919, 0.2062, 0.931], ["O", "4e", 0.2366, 0.6341, 0.1439], ["O", "4e", 0.2455, 0.6848, 0.8643], ["O", "4e", 0.273, 0.6208, 0.5801], ["O", "4e", 0.3955, 0.2136, 0.3362], ["O", "4e", 0.4433, 0.0927, 0.6553], ["O", "4e", 0.489, 0.1153, 0.0909]], "relaxed_in": "r²SCAN", "starting_structure": "a calculated one from the Materials Project"}, "values": {"mean_charges_e": {"Gd": 2.26, "W": 3.11, "O": -1.19}, "charges_of_unlike_sites_e": {"O1": -1.14, "O2": -1.27, "O3": -1.18, "O4": -1.23, "O5": -1.24, "O6": -1.14, "O7": -1.18, "O8": -1.22, "O9": -1.12}, "mean_basin_volumes_Å3": {"Gd": 14.2, "W": 8.9, "O": 12.8}}, "ground_state": {"method": "r²SCAN", "program": "our DFT code", "energy_above_hull_meV_per_atom": 0, "magnetic_order": "antiferromagnetic", "kind_of_order_is_decided_in_this_method": false}, "notes_on_the_results": {"notes": ["The remaining notes are on the crystal's structure and ground state.", "Learned potentials relaxed some other structures of this formula and put them higher, and DFT didn't calculate them, so one may still be lower.", "The magnetic order is undecided, since the lowest states are too close to rank with confidence."]}, "run_times": {"this_property": ["Our DFT code, r²SCAN single point with Bader charges (52 atoms, 72 k-points, spin-polarised): 4.1 min on 16 vCPUs (AMD EPYC)."]}}